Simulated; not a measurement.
{"formula": "Rb3Cu2F7", "space_group": "I4/mmm", "property": "band gap", "method": {"name": "HSE06, without phonons or spin–orbit coupling", "program": "dft", "known_error": "In our tests on 44 magnetic insulators of 3d metals, HSE06 missed the measured gap, mostly an edge of absorption, by 0.7 eV on average, and was usually too wide."}, "notes": ["Excitations within a partly filled d shell can absorb light far below this gap.", "Coordinates of k are in the reciprocal axes of the conventional cell.", "The remaining notes are on the crystal's structure and ground state.", "Without a U, r²SCAN can turn an insulating oxide or halide with moments into a metal.", "r²SCAN can give a metal moments that are too large, or that the real one lacks, and can choose the wrong order."], "caution": "The crystal's structure or ground state is in some doubt; see the notes after the results.", "values": {"band_gap_eV": 2.74, "gap_type": "indirect", "valence_top_at": "zone-boundary point k = (0.5, 0.5, 0)", "conduction_bottom_at": "Γ", "least_direct_gap_eV": 3.61, "least_direct_gap_at": "zone-boundary point k = (0.5, 0.5, 0.5)", "sizes_of_the_largest_moments_within_atomic_spheres_μB": {"Cu": 0.84}}, "structure": {"cell": {"a": 4.161, "c": 21.251}, "sites": [["Rb", "2a", 0, 0, 0], ["Rb", "4e", 0, 0, 0.1828], ["Cu", "4e", 0, 0, 0.4073], ["F", "2b", 0, 0, 0.5], ["F", "4e", 0, 0, 0.3166], ["F", "8g", 0, 0.5, 0.0928]], "relaxed_in": "r²SCAN", "starting_structure": "a calculated one from the Alexandria database"}, "ground_state": {"method": "r²SCAN", "program": "dft", "energy_above_hull_meV_per_atom": 30, "band_gap_eV": 0.0, "magnetic_order": "antiferromagnetic"}, "notes_on_the_results": {"notes": ["The structure was relaxed as a metal's, since r²SCAN leaves it no gap.", "The remaining notes are on the crystal's structure and ground state.", "The Cu ions lie on a symmetry axis and, by a rough count from the net moment, may have their d level partly filled, and no run started from a Jahn–Teller distortion that alternates from ion to ion. So r²SCAN could have missed a gap that needs such a distortion, or an order of the orbitals or charges."]}, "run_times": {"this_property": ["HSE06 single point with band energies (12 atoms, 147 k-points, bands at 3 k-points, spin-polarised): 73 s on 16 vCPUs (Intel Xeon)."]}}